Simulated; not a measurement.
{"formula": "Cs2TlTcCl6", "space_group": "Fm-3m", "property": "effective masses", "method": {"name": "r²SCAN+rVV10 without spin–orbit coupling or phonons, as the bare bands' conductivity masses, averaged over each edge's carriers at 300 K", "program": "The DFT code and BoltzTraP2 26.3.1"}, "notes": ["The distance to the next band is the least at one k-point, among the states within 0.1 eV of the edge.", "The masses are averaged over magnetic domains.", "Spin–orbit coupling on its heavy atoms can change the masses markedly.", "The moments are held in their order, which a real crystal may have lost at 300 K. Another order, even of nearly the same energy, can halve or double a heavy mass.", "The remaining notes are on the crystal's structure and ground state.", "Without a U, the gap in r²SCAN+rVV10 of a compound with moments on an open d shell can be several times too narrow.", "r²SCAN+rVV10 can choose the wrong magnetic order, or give one to a crystal that really has none."], "caution": "Some of these results are doubtful; see the notes after them.", "values": {"electron_mass_mₑ": 8.3, "electron_density_of_states_mass_mₑ": 10, "effective_density_of_conduction_states_at_300_K_per_cm3": 8.4e+20, "distance_to_the_next_conduction_band_of_its_spin_eV": 0.0, "hole_mass_mₑ": 15, "hole_density_of_states_mass_mₑ": 12, "effective_density_of_valence_states_at_300_K_per_cm3": 1e+21, "distance_to_the_next_valence_band_of_its_spin_eV": 0.72}, "structure": {"cell": {"a": 10.729}, "sites": [["Cs", "8c", 0.25, 0.25, 0.25], ["Tl", "4a", 0, 0, 0], ["Tc", "4b", 0.5, 0.5, 0.5], ["Cl", "24e", 0.2764, 0, 0]], "relaxed_in": "r²SCAN+rVV10", "starting_structure": "a calculated one from the Alexandria database"}, "ground_state": {"method": "r²SCAN+rVV10", "program": "dft", "energy_above_hull_meV_per_atom": 75, "magnetic_order": "antiferromagnetic"}, "notes_on_the_results": {"notes": ["The gap of these bands, 0.62 eV, is well under HSE06's, 2.03, so their edges may be other states than the real ones, or have other shapes.", "The magnetic cell is twice as large as the crystal's primitive cell. That folds the bands, so the next band can be the same one, brought from another wavevector.", "The remaining notes are on the crystal's structure and ground state.", "A distortion to a lower symmetry strains the crystal by up to 0.6% and shifts atoms by up to 0.03 Å, which is averaged out in the structure that is given."], "on_the_method": {"known_error": "We have no test on magnets or on bands as narrow as its electrons' and holes', whose masses depend strongly on the functional, and whose real carriers often hop as small polarons."}}, "run_times": {"this_property": ["r²SCAN+rVV10 single point with band energies, 5 runs (20 atoms, 64 k-points, spin-polarised): from 28 s (bands at 1 k-point) to 3.7 min (bands at 320 k-points) on 16 vCPUs (Intel Xeon), summing to 8.4 min.", "BoltzTraP2, band interpolation and Boltzmann transport (20 atoms, 6 bands, 206 irreducible k-points): 3 s on 4 vCPUs (AMD EPYC).", "Together these used 2.2 vCPU-hours."]}}